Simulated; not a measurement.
{"formula": "C2H9MnNO7P2", "space_group": "Cc", "property": "effective masses", "method": {"name": "r²SCAN+U+rVV10 without spin–orbit coupling or phonons, as the bare bands' conductivity masses, averaged over each edge's carriers at 300 K", "program": "The DFT code and BoltzTraP2 26.3.1"}, "notes": ["A carrier's mass is the harmonic mean over directions.", "The distance to the next band is the least at one k-point, among the states within 0.1 eV of the edge.", "The masses are averaged over magnetic domains.", "The moments are held in their order, which a real crystal may have lost at 300 K. Another order, even of nearly the same energy, can halve or double a heavy mass.", "Values are capped at 50 mₑ. A heavier mass is only rough, and the interpolation's noise can make it far too light.", "These masses can depend strongly on the U, and with the same U two codes differed by a quarter in one of our tests. Real carriers in such a crystal may hop as small polarons, which are left out.", "The remaining notes are on the crystal's structure and ground state.", "In our tests on oxides of divalent Mn or Ni, the gap in r²SCAN with a U was mostly too narrow, by up to 1.8 eV.", "r²SCAN+U+rVV10 can choose the wrong magnetic order, or give one to a crystal that really has none."], "caution": "Some of these results are doubtful; see the notes after them.", "values": {"electron_mass_mₑ": 0.71, "electron_masses_by_direction_mₑ": {"at 5° from [10−1]": 0.68, "along b": 0.73, "at 30° from [101]": 0.74}, "electron_density_of_states_mass_mₑ": 0.7, "effective_density_of_conduction_states_at_300_K_per_cm3": 1.5e+19, "distance_to_the_next_conduction_band_of_its_spin_eV": 0.47, "hole_mass_mₑ": "over 50", "hole_masses_by_direction_mₑ": {"along b": 37, "at 2° from a": "over 50", "at 2° from the normal to the ab plane": "over 50"}, "hole_density_of_states_mass_mₑ": 15, "effective_density_of_valence_states_at_300_K_per_cm3": 1.5e+21, "distance_to_the_next_valence_band_of_its_spin_eV": 0.0}, "structure": {"cell": {"a": 6.696, "b": 8.768, "c": 12.903, "beta": 95.43}, "sites": [["N", "4a", 0.0035, 0.2355, 0.0003], ["H", "4a", 0.0282, 0.2159, 0.9222], ["H", "4a", 0.096, 0.3251, 0.0239], ["H", "4a", 0.1457, 0.1339, 0.777], ["H", "4a", 0.2125, 0.0691, 0.0421], ["H", "4a", 0.2701, 0.1223, 0.4456], ["H", "4a", 0.2817, 0.1623, 0.5812], ["H", "4a", 0.4165, 0.2927, 0.8689], ["H", "4a", 0.4189, 0.3091, 0.2582], ["H", "4a", 0.4601, 0.4925, 0.5464], ["Mn", "4a", 0.1028, 0.4615, 0.743], ["C", "4a", 0.0659, 0.1004, 0.0648], ["C", "4a", 0.2944, 0.2117, 0.5044], ["P", "4a", 0.0999, 0.3568, 0.4794], ["P", "4a", 0.1094, 0.8563, 0.7036], ["O", "4a", 0.0537, 0.2178, 0.7922], ["O", "4a", 0.0534, 0.4271, 0.5805], ["O", "4a", 0.1608, 0.469, 0.4004], ["O", "4a", 0.1865, 0.3079, 0.2052], ["O", "4a", 0.2696, 0.0296, 0.2465], ["O", "4a", 0.4123, 0.2431, 0.9393], ["O", "4a", 0.4148, 0.3729, 0.7553]], "relaxed_in": "r²SCAN+U+rVV10 (U = 1.7 eV on Mn)", "starting_structure": "a measured one from the Crystallography Open Database"}, "ground_state": {"method": "r²SCAN+U+rVV10", "program": "dft", "energy_above_hull_meV_per_atom": 96, "magnetic_order": "antiferromagnetic"}, "notes_on_the_results": {"notes": ["Holes: 37.2 mₑ along b, 64 at 2° from a and 140 at 2° from the normal to the ab plane, with a harmonic mean of 61. Their density-of-states mass, with all bands and valleys, is 15.0 mₑ. At the edge's own wavevector, the next band of its spin lies 0.05 eV lower. Among the states within 0.1 eV of the edge, that vertical distance falls to zero.", "The magnetic cell is twice as large as the crystal's primitive cell. That folds the bands, so the next band can be the same one, brought from another wavevector."], "on_the_method": {"known_error": "We have no test on magnets or on bands as narrow as its holes', whose masses depend strongly on the functional and the U, and whose real carriers often hop as small polarons."}}, "run_times": {"this_property": ["r²SCAN+U+rVV10 single point with band energies, 6 runs (88 atoms, 72 k-points, spin-polarised): from 1.8 min (bands at 7 k-points) to 16 min (bands at 320 k-points) on 16 vCPUs (AMD EPYC), summing to 44 min.", "BoltzTraP2, band interpolation and Boltzmann transport (88 atoms, 12 bands, 435 irreducible k-points): 22 s on 4 vCPUs (AMD EPYC).", "Together these used 12 vCPU-hours."]}}